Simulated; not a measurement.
{"material": "amorphous SiO₂/largely crystalline HfO₂ with an oxide layer of 50% C and 50% Ta", "family": "dipole layers between amorphous silica and largely crystalline hafnia", "design": {"dopant": "Ta", "codopant": "C", "share": 50}, "added_cations_1e14_per_cm2": {"C": 3.63, "Ta": 3.63}, "method": "Learned potentials made this structure. NEP89 quenched the two films, and PET-MAD relaxed them, and then, with every mass set to 25 u, melted the middle of the stack at 5000 K, held it at 3200 K for 4.5 ps, cooled it to 1400 K in 9 ps and then to 100 K, and relaxed it. r²SCAN at 500 eV (PAW, Γ point, dipole correction) then relaxed it for up to 12 steps, towards 0.12 eV/Å. Atoms tagged 0 stayed where the potentials put them, and those tagged 2 moved as one body. The undoped stacks' and crystalline oxides' values were calculated beforehand in the DFT code, with the same PAW files. A threshold shift is the vacuum step of a blank, which is the same stack with a layer of HfO₂, less this stack's. In trials with C alone, no chain of bonds joined the silica to the hafnia in 12 of 16 cells. The shift of such a cell is that of two separate faces with the oxide between them, and not of a bonded gate stack. About half of the carbon was free CO₂.", "check_against_measurements": "This method missed its check: for six elements, differences between mean shifts were 0.32 V off, where 0.25 was allowed and predicting no change gives 0.44. That supports a large change's direction, and not its size. The other quantities are unchecked.", "limits": "There is no silicon channel, gate metal or fixed charge, and the layer was put at the interface by hand. The potentials have no explicit long-range electrostatics. PET-MAD's energies favour large dipoles more than r²SCAN's do, so it probably exaggerates differences between layers. The slab's free faces can set its gap. The melt's height is fixed by an assumed volume for each oxide, which the added thickness mostly repeats.", "note": "This is one small glass. Its step scatters from glass to glass by 0.6 to 1.2 V, depending on the layer, so only the mean of many is a prediction. A state's shares are as the DFT code divides it among the atoms, and another division would give other shares.", "zero_of_the_shifts": "The blank only adds HfO₂ to HfO₂, which should shift nothing, yet its vacuum step lies 0.26 ± 0.05 V from that of the stack with no layer, for an unknown cause. So the zero of these shifts is unsure by about that much, and those from the blank were mostly more negative than the measured ones.", "threshold_shift_of_all_cells_V": {"mean": -0.28, "standard_error": 0.088, "cells": 122, "mean_from_the_stack_with_no_layer": -0.017}, "r2SCAN": {"vacuum_step_hafnia_less_silica_eV": -0.718, "slab_gap_eV": 3.498, "highest_filled_state_shares": {"O": 0.95, "Si": 0.0, "Hf": 0.02, "Ta": 0.01, "C": 0.03}, "lowest_empty_state_shares": {"O": 0.34, "Si": 0.0, "Hf": 0.05, "Ta": 0.6, "C": 0.01}, "threshold_shift_V": -0.647, "largest_force_left_eV_per_angstrom": 1.269, "dopants": {"C": {"effective_coordination_number": 2.42, "oxygen_bond_angstrom": 1.223, "share_of_its_oxygens_on_Si": 0.0, "share_of_its_oxygens_on_Hf": 0.3}, "Ta": {"effective_coordination_number": 4.93, "oxygen_bond_angstrom": 1.939, "share_of_its_oxygens_on_Si": 0.12, "share_of_its_oxygens_on_Hf": 0.53}}, "Si_O_Si_bridges": 47, "oxygens_on_one_Si": 2, "O_O_bonds": 0}, "structure_from_the_learned_potentials": {"cell_angstrom": [10.5, 10.5, 30.0], "elements": "O O O O O Si Si O Si Si Si Si O O O O O O Si O O O Si O Si Si O Si Si O O O O O O Si O O O O Si O O O O Si Si Si O O O Si Si Si O O O O O O O Si O O O Si O O Si Si O O Hf O O O Hf Hf O O O O Hf O O Hf O O Hf O Hf O O O Hf O O O O O Hf Hf O O O O O O O Hf O O O O O O O Hf Hf Hf Hf O O O O O Hf O O Hf Hf O O Hf Hf O O Hf Hf O Hf Hf O O O O O Ta O O O Ta Ta O C C O O O O Ta O C C O O O O O O", "tags": "00011101110100101100001110110011101000110001010010101100001001111000111112211211212111211122221112222112222221121112112221112222221211211211122111111111111111111111111111", "positions_angstrom": [[0.65, 7.372, 8.588], [7.923, 1.244, 8.817], [8.606, 9.774, 5.804], [2.253, 3.166, 13.044], [2.922, 9.844, 10.745], [8.01, 6.562, 9.928], [7.054, 9.508, 6.247], [6.828, 6.522, 11.032], [8.309, 2.777, 9.128], [5.73, 5.479, 11.586], [3.577, 5.791, 7.179], [3.484, 9.596, 12.248], [9.646, 9.429, 8.112], [1.666, 3.479, 5.252], [8.918, 7.882, 10.096], [0.365, 2.667, 7.35], [0.424, 4.596, 11.954], [4.855, 4.966, 10.315], [6.63, 6.561, 6.982], [2.725, 1.775, 6.874], [2.504, 6.864, 6.58], [7.392, 6.573, 8.427], [2.618, 2.443, 11.629], [1.454, 1.366, 11.285], [7.207, 3.053, 11.825], [6.426, 0.661, 8.554], [5.62, 0.56, 9.924], [9.647, 4.091, 11.114], [10.016, 9.482, 6.544], [9.395, 3.806, 5.479], [9.74, 2.98, 9.907], [9.013, 5.357, 10.33], [5.069, 9.936, 12.199], [0.58, 0.2, 6.36], [6.676, 1.572, 12.172], [1.262, 1.297, 7.363], [8.175, 3.65, 7.792], [7.003, 2.709, 5.553], [7.158, 3.246, 10.196], [2.624, 3.535, 10.419], [0.353, 3.848, 6.203], [1.536, 0.612, 8.792], [5.041, 6.431, 7.271], [4.106, 1.827, 11.689], [3.737, 4.37, 6.433], [3.226, 6.559, 12.482], [5.783, 1.675, 5.862], [3.136, 2.977, 5.868], [8.727, 3.384, 12.258], [4.432, 2.27, 5.135], [2.785, 10.404, 13.444], [7.929, 3.869, 6.206], [3.255, 4.977, 10.078], [1.545, 0.077, 10.302], [6.676, 9.743, 7.82], [6.801, 7.912, 6.077], [5.627, 1.62, 7.497], [6.175, 0.134, 5.42], [4.772, 6.196, 12.662], [0.434, 5.36, 6.82], [0.163, 8.031, 6.127], [10.184, 8.498, 9.312], [0.402, 9.439, 10.421], [6.282, 4.22, 12.418], [3.116, 8.108, 12.705], [0.928, 6.899, 7.033], [2.892, 5.455, 8.61], [7.207, 5.324, 6.095], [5.393, 0.856, 11.492], [1.297, 4.441, 13.309], [2.648, 6.12, 11.051], [2.275, 5.781, 13.55], [3.24, 2.588, 19.485], [1.477, 0.154, 22.852], [10.221, 8.259, 24.862], [6.616, 6.711, 21.178], [6.593, 8.103, 19.126], [3.224, 1.57, 23.336], [0.197, 6.536, 16.966], [10.188, 9.36, 20.291], [6.725, 0.201, 24.807], [0.069, 9.238, 17.557], [10.222, 6.819, 23.339], [1.472, 6.918, 19.243], [5.375, 6.407, 18.937], [8.477, 5.733, 20.72], [4.972, 7.934, 23.048], [3.135, 9.276, 20.78], [1.469, 10.309, 20.805], [0.556, 4.632, 14.729], [4.973, 9.407, 24.437], [8.484, 5.405, 22.853], [3.223, 0.201, 24.808], [8.47, 7.931, 23.051], [6.5, 2.677, 19.505], [3.189, 1.311, 21.187], [4.97, 9.343, 18.754], [6.719, 8.26, 24.865], [4.973, 2.685, 23.045], [6.725, 5.45, 24.808], [4.973, 4.156, 24.436], [1.462, 5.548, 20.615], [6.72, 1.366, 21.211], [10.226, 5.45, 24.812], [3.223, 5.452, 24.81], [3.224, 8.261, 24.863], [8.484, 0.154, 22.853], [1.476, 5.404, 22.853], [10.225, 0.199, 24.81], [10.324, 7.802, 18.764], [4.799, 3.39, 20.551], [8.474, 2.682, 23.05], [3.267, 6.283, 21.259], [7.872, 9.861, 18.558], [4.454, 10.305, 15.596], [1.473, 7.932, 23.052], [4.974, 1.221, 19.282], [0.611, 0.583, 17.263], [3.222, 6.821, 23.337], [6.721, 6.821, 23.339], [1.474, 9.406, 24.438], [6.724, 9.338, 20.758], [3.474, 1.882, 17.532], [1.61, 3.513, 20.279], [4.978, 0.158, 22.852], [10.225, 3.01, 24.86], [8.474, 9.405, 24.438], [6.722, 3.011, 24.861], [1.476, 2.682, 23.048], [1.476, 4.156, 24.437], [8.413, 0.172, 20.644], [3.226, 3.01, 24.862], [7.085, 4.345, 20.339], [4.996, 5.379, 20.713], [6.722, 1.572, 23.337], [10.281, 6.626, 21.272], [0.096, 2.469, 17.64], [8.477, 4.156, 24.437], [4.834, 10.31, 20.764], [9.866, 4.586, 19.841], [10.345, 2.681, 19.532], [10.225, 1.569, 23.336], [4.974, 5.406, 22.851], [1.464, 1.029, 19.206], [6.587, 0.624, 17.202], [2.062, 7.926, 15.292], [4.583, 7.255, 16.625], [1.394, 6.144, 15.703], [1.181, 0.418, 15.375], [2.649, 9.97, 17.258], [7.68, 3.221, 14.985], [4.446, 0.254, 17.456], [2.612, 9.74, 15.266], [10.191, 1.319, 21.208], [9.116, 7.703, 13.833], [5.861, 7.067, 16.569], [2.85, 5.26, 16.468], [8.795, 0.572, 16.9], [3.419, 4.768, 19.05], [6.704, 7.939, 16.954], [4.512, 5.262, 17.546], [6.189, 5.83, 16.348], [8.156, 3.788, 15.876], [7.773, 0.197, 17.496], [8.425, 7.125, 19.206], [8.402, 1.849, 19.406], [8.621, 4.358, 16.771], [8.056, 8.128, 13.68], [5.56, 3.735, 17.891], [10.191, 7.271, 13.964]]}, "structure_after_r2SCAN": {"cell_angstrom": [10.5, 10.5, 30.0], "elements": "O O O O O Si Si O Si Si Si Si O O O O O O Si O O O Si O Si Si O Si Si O O O O O O Si O O O O Si O O O O Si Si Si O O O Si Si Si O O O O O O O Si O O O Si O O Si Si O O Hf O O O Hf Hf O O O O Hf O O Hf O O Hf O Hf O O O Hf O O O O O Hf Hf O O O O O O O Hf O O O O O O O Hf Hf Hf Hf O O O O O Hf O O Hf Hf O O Hf Hf O O Hf Hf O Hf Hf O O O O O Ta O O O Ta Ta O C C O O O O Ta O C C O O O O O O", "tags": "00011101110100101100001110110011101000110001010010101100001001111000111112211211212111211122221112222112222221121112112221112222221211211211122111111111111111111111111111", "positions_angstrom": [[0.65, 7.372, 8.588], [7.923, 1.244, 8.817], [8.606, 9.774, 5.804], [2.05, 3.189, 13.102], [2.842, 9.837, 10.793], [7.952, 6.586, 9.946], [7.054, 9.508, 6.247], [6.751, 6.604, 11.043], [8.273, 2.786, 9.133], [5.67, 5.54, 11.623], [3.577, 5.791, 7.179], [3.333, 9.634, 12.338], [9.646, 9.429, 8.112], [1.666, 3.479, 5.252], [8.905, 7.873, 10.092], [0.365, 2.667, 7.35], [0.352, 4.666, 11.897], [4.797, 5.003, 10.367], [6.63, 6.561, 6.982], [2.725, 1.775, 6.874], [2.504, 6.864, 6.58], [7.392, 6.573, 8.427], [2.48, 2.521, 11.666], [1.361, 1.417, 11.254], [7.139, 3.068, 11.813], [6.426, 0.661, 8.554], [5.587, 0.571, 9.93], [9.575, 4.098, 11.122], [10.016, 9.482, 6.544], [9.395, 3.806, 5.479], [9.694, 3.001, 9.908], [8.887, 5.342, 10.351], [4.9, 10.054, 12.298], [0.58, 0.2, 6.36], [6.544, 1.618, 12.175], [1.262, 1.297, 7.363], [8.175, 3.65, 7.792], [7.003, 2.709, 5.553], [7.1, 3.24, 10.181], [2.505, 3.663, 10.506], [0.353, 3.848, 6.203], [1.536, 0.612, 8.792], [5.041, 6.431, 7.271], [3.978, 1.907, 11.661], [3.737, 4.37, 6.433], [3.164, 6.589, 12.553], [5.783, 1.675, 5.862], [3.136, 2.977, 5.868], [8.672, 3.339, 12.257], [4.432, 2.27, 5.135], [2.418, 10.433, 13.404], [7.929, 3.869, 6.206], [3.2, 5.064, 10.118], [1.495, 0.101, 10.315], [6.676, 9.743, 7.82], [6.801, 7.912, 6.077], [5.627, 1.62, 7.497], [6.175, 0.134, 5.42], [4.711, 6.2, 12.733], [0.434, 5.36, 6.82], [0.163, 8.031, 6.127], [10.171, 8.493, 9.314], [0.356, 9.458, 10.418], [6.291, 4.288, 12.42], [3.111, 8.135, 12.857], [0.928, 6.899, 7.033], [2.892, 5.455, 8.61], [7.207, 5.324, 6.095], [5.256, 0.911, 11.489], [1.138, 4.528, 13.316], [2.646, 6.272, 11.053], [2.162, 5.799, 13.554], [2.294, 2.828, 19.621], [0.5, 0.338, 22.988], [9.244, 8.443, 24.998], [5.669, 6.888, 21.285], [5.687, 8.246, 19.341], [2.247, 1.755, 23.471], [-0.75, 6.864, 16.842], [9.233, 9.533, 20.419], [5.749, 0.385, 24.943], [-0.619, 9.689, 17.742], [9.245, 7.003, 23.474], [0.379, 7.144, 19.325], [4.377, 6.618, 19.098], [7.549, 5.88, 20.818], [3.996, 8.118, 23.184], [2.194, 9.502, 20.928], [0.509, 10.492, 20.975], [0.164, 4.798, 14.582], [3.997, 9.591, 24.573], [7.508, 5.589, 22.988], [2.246, 0.385, 24.944], [7.493, 8.115, 23.186], [5.557, 2.828, 19.554], [2.251, 1.537, 21.344], [4.094, 9.526, 18.939], [5.743, 8.444, 25.001], [3.996, 2.869, 23.181], [5.748, 5.634, 24.943], [3.997, 4.34, 24.572], [0.496, 5.754, 20.715], [5.728, 1.576, 21.295], [9.249, 5.634, 24.948], [2.247, 5.636, 24.946], [2.247, 8.445, 24.999], [7.508, 0.338, 22.988], [0.499, 5.588, 22.989], [9.249, 0.383, 24.946], [9.354, 8.142, 18.75], [3.858, 3.588, 20.664], [7.497, 2.866, 23.186], [2.277, 6.493, 21.391], [7.014, 9.978, 18.704], [3.787, 10.597, 15.742], [0.496, 8.116, 23.188], [3.922, 1.436, 19.394], [0.301, 0.872, 17.357], [2.245, 7.006, 23.473], [5.744, 7.005, 23.474], [0.497, 9.59, 24.574], [5.79, 9.539, 20.933], [2.251, 1.857, 17.662], [0.638, 3.714, 20.404], [4.001, 0.342, 22.988], [9.248, 3.194, 24.995], [7.497, 9.589, 24.573], [5.745, 3.195, 24.997], [0.499, 2.866, 23.184], [0.499, 4.34, 24.573], [7.474, 0.348, 20.786], [2.249, 3.194, 24.998], [6.097, 4.545, 20.31], [4.022, 5.562, 20.856], [5.746, 1.756, 23.472], [9.309, 6.754, 21.425], [-0.698, 2.547, 17.7], [7.5, 4.34, 24.573], [3.886, 10.545, 20.915], [8.872, 4.687, 19.93], [9.412, 2.809, 19.597], [9.248, 1.753, 23.472], [3.998, 5.591, 22.987], [0.581, 1.235, 19.434], [5.65, 0.919, 17.632], [1.288, 8.065, 15.145], [3.749, 7.353, 16.605], [0.554, 6.401, 15.69], [0.714, 0.588, 15.371], [1.997, 9.825, 17.275], [6.404, 3.092, 15.432], [3.589, 0.385, 17.634], [2.046, 9.851, 15.235], [9.254, 1.506, 21.339], [8.17, 7.555, 14.186], [5.024, 7.155, 16.757], [1.883, 5.527, 16.65], [7.741, 0.623, 16.886], [2.397, 5.039, 19.231], [5.812, 8.063, 17.17], [3.516, 5.489, 17.714], [5.368, 5.909, 16.679], [6.67, 3.346, 16.509], [6.857, 0.339, 17.661], [7.523, 7.309, 19.339], [7.486, 2.002, 19.548], [6.942, 3.59, 17.623], [7.071, 7.886, 14.323], [4.294, 3.814, 17.997], [9.289, 7.219, 14.007]]}, "run_times": ["melt and quench of 2 cells with the learned potential PET-MAD, 64 runs (170 atoms): 2,721 to 7,234 s each on 4 vCPUs (AMD EPYC, Intel Xeon).", "r²SCAN relaxation, 125 runs (170 atoms): 143 to 1,451 s each on 16 vCPUs (AMD EPYC, Intel Xeon).", "HSE06 single point, 4 runs (170 atoms): 526 to 774 s each on 16 vCPUs (AMD EPYC, Intel Xeon)."]}